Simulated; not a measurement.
{"formula": "Y2Cu3ZnGe4", "space_group": "P-4m2", "property": "orbital make-up of the electronic states", "method": {"name": "r²SCAN, with Löwdin's projections of the states", "program": "our DFT code", "known_error": "In our tests on 61 crystals, our DFT code and VASP agreed within 0.05 eV on a centre and 1 point on a share nine times in ten, but another choice of orbitals often changes a share by 10 to 60% of itself, and typically moves a centre by 0.1 eV, or by 0.3 for an early metal's d and 0.7 for a metal's p."}, "notes": ["Our DFT code projects the states on free atoms' orbitals, made orthogonal by Löwdin's method, and our own script averages over energy, so counts and shares are approximate.", "A shell's centre is the mean energy of the middle 80% of its filled states, over all its element's atoms, and its marks are the means around their 10% and 90% points. Its count includes its share of the bonds, so a formally empty shell has one too.", "In our tests against measurement (in arXiv:1505.05245 and arXiv:2007.11150), r²SCAN put the d states of Zn and Cd 1.6 to 3.2 eV too high.", "Energies are from the Fermi level, and states are counted down to −12 eV, or −17 for Y 4d, Zn 3d, Ge 4s and Ge 4p. A shell may have gaps between its marks, so its centre is a mean and needn't be a level. Weight in a distant band can pull a mark far out, and the centre too.", "Densities of states are of both spins, and are converged to about 5%, except beside narrow peaks and in dips. Those at the Fermi level are averaged over about 0.1 eV, so beside a steep edge they take in its tail.", "The rest of the states lies in shells that aren't named, such as most elements' outer s, or in no orbital, as between the atoms. Most metals' empty p shells aren't projected on, so their neighbours' counts and shares take in part of that weight.", "The d shell of Y is wide enough to take in part of the neighbours' states, so its weight in the filled states and at the Fermi level can be too high."], "values": {"filled_shells": {"Y 4d": {"electrons_per_atom": 2.2, "centre_eV": -2.93, "lower_mark_eV": -8.4, "upper_mark_eV": -0.5}, "Cu 3d": {"electrons_per_atom": 9.7, "centre_eV": -3.78, "lower_mark_eV": -4.8, "upper_mark_eV": -2.5}, "Zn 3d": {"electrons_per_atom": 9.9, "centre_eV": -7.9, "lower_mark_eV": -8.2, "upper_mark_eV": -7.6}, "Ge 4s": {"electrons_per_atom": 1.5, "centre_eV": -9.12, "lower_mark_eV": -11.5, "upper_mark_eV": -3.3}, "Ge 4p": {"electrons_per_atom": 3.3, "centre_eV": -3.56, "lower_mark_eV": -7.1, "upper_mark_eV": -0.9}}, "states_at_the_fermi_level_per_eV_per_atom": 0.22, "mean_states_per_eV_per_atom_in_ranges_from_the_fermi_level": {"−1.5 to 0 eV": 0.34, "−0.3 to 0 eV": 0.25, "0 to 0.3 eV": 0.25, "0 to 1.5 eV": 0.25}, "shares_at_the_fermi_level_percent": {"Ge 4p": 40, "Y 4d": 33, "Cu 3d": 12, "Ge 4s": 7, "the rest": 7}, "states_at_the_fermi_level_per_eV_per_atom_of_its_element": {"Y 4d": 0.37, "Cu 3d": 0.093, "Zn 3d": 0.01, "Ge 4s": 0.04, "Ge 4p": 0.22}}, "structure": {"cell": {"a": 4.046, "c": 10.431}, "sites": [["Y", "2g", 0, 0.5, 0.2501], ["Cu", "1a", 0, 0, 0], ["Cu", "2g", 0, 0.5, 0.6347], ["Zn", "1b", 0.5, 0.5, 0], ["Ge", "1c", 0.5, 0.5, 0.5], ["Ge", "1d", 0, 0, 0.5], ["Ge", "2g", 0, 0.5, 0.859]], "relaxed_in": "r²SCAN", "starting_structure": "a calculated one from the Alexandria database"}, "ground_state": {"method": "r²SCAN", "program": "our DFT code", "energy_above_hull_meV_per_atom": 35, "magnetic_order": "none"}, "notes_on_the_results": {"notes": ["Within 1.5 eV of the Fermi level the density of states, per eV and atom and averaged over about 0.1 eV, is highest (0.47) at the upper end of that range. Within 1.5 eV of the Fermi level it is lowest (0.064) at +0.50 eV."]}, "run_times": {"this_property": ["Our DFT code, r²SCAN single point with density of states (10 atoms, 324 k-points, 1,792-point k-mesh for the density of states): 31 s on 16 vCPUs (AMD EPYC)."]}}